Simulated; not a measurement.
{"series": "Guests making the same hops into vacancies of amorphous Ta₃₉Al₁₄N₄₇, in which only the guest changes", "guest": "La", "host": "amorphous Ta₃₉Al₁₄N₄₇", "what": "One La atom on a site of Ta, hopping into a vacancy of that site's element beside it. A real glass needn't diffuse by vacancies, which can close up, above all when it's warm.", "method": "Plane-wave PAW DFT in our DFT code, in neutral cells at the host's own lattice, with a Gaussian smearing of 0.1 eV and no vibrational terms. r²SCAN relaxed the atoms to about 0.025 eV/Å, and ran climbing-image elastic bands to 0.06, at the one k-point (¼, ¼, ¼) and without the program's default test that a top has only one unstable direction. Its energies are single points with a search for lower electronic states, on a shifted 2×2×2 mesh, with a smooth cutoff centred on 510 eV, and are extrapolated to no smearing. PBEsol and RPBE have the same structures, scaled to the host's volume in that functional, with no relaxation or search of their own, so a very low barrier can come out negative. They start from r²SCAN's state, or for a foreign guest from V to Ni afresh, with a moment on it.", "search": "The learned potential PET-MAD-S 1.6 tried 24 random vacancies, each with up to three of its nearest like atoms. 22 stayed open at both ends of a hop with a barrier, and each took its easiest such hop. r²SCAN ran 12 of them for the host's own atom, and these are among those that it confirmed. So they aren't a fair sample of all its sites, and probably favour that atom over a guest. A guest starts from that atom's band. The potential also relaxed three bowed paths for it, and r²SCAN ran the lowest that went another way, if that was about as low. Other neighbours' hops, and the vacancy's way back round the guest, weren't tried.", "definitions": "The substitution energy is that of exchanging a host atom for the guest, with both elements as reservoirs. It and the binding count from any lower state to which the host relaxed once its atom was put back (host_settled_by_eV). A vacancy's formation energy is against its own element too. The binding is positive where the guest makes the vacancy cheaper to form. The barrier is the path's top over its start. The activation over the host's own atom is the guest's barrier, less that atom's on the same hop and less the binding. An element's reference is its crystal, relaxed in each functional: double hexagonal close-packed La; body-centred cubic Ta. A rate is (kT/h) exp(−barrier/kT), with that prefactor assumed, for a guest that is already at the start. It ignores the hop back, and so is no rate of diffusion. Neighbours lie within 0.45 Å of the sum of the two covalent radii. Charges and volumes are Bader's, and are null where the program warned of unstable basins at or beside the guest, and for Be, whose charges proved erratic. Moments are Hirshfeld's, and in a host that is otherwise no magnet a small one on the cell alone may be an artefact. atoms_near lists those within 3.6 Å of the guest, by their x, y and z from it in Å. band is at the one k-point, and gives each image's distance of the guest from its start in Å, and its energy in eV. Of the other bands, an unfinished one was usually stopped as too high, so its top is no saddle, and one to no well ends under 0.05 eV below its top. band's_warnings are the program's own codes. estimated_change_at_a_relaxed_volume_eV comes from the pressures and the bulk modulus, and isn't included in any value.", "lab_check": "This sort of host hasn't been checked. In metallic glasses, changes between guests in the main method's mean activation over the host's own atom missed those in measured activation energies of diffusion by 105% of their size.", "known_errors": "Sites differ, and one guest's barriers in one host scatter by a median 60% of their mean. A missed path leaves a barrier too high. Twice as many bowed paths from another seed moved 48 barriers by a mean of 0.000 eV (0.0% of their mean size). Going from the one k-point to the mesh moved 1309 barriers of voids and vacancies by a mean of 0.05 eV (5% of their mean size), and a 3×3×3 mesh then moved 16 voids' barriers by a mean of 0.02 eV (1% of their mean size). VASP's r²SCAN, on the same structures, differed from 23 barriers by a mean of 0.005 eV (0.5% of their mean size). The test of a top's order left 13 voids' barriers unchanged, 12 of them in metallic glasses. Three more, in trial cells of nitrides, gave no comparison, as the repeat found a lower start. No larger cell was tried.", "the_host": {"cells": "3 periodic cells with no surface, chosen from four or five for a low energy and no strong Bragg peak, though so small a cell can be partly ordered or demixed. Learned potentials quenched them from the melt (NEP89, under 1 GPa, at about 500 and 600 K/ps; PET-MAD-S 1.6 at about 200 K/ps), with springs to keep hot anions from pairing. The learned PET-MAD-S 1.6 annealed each briefly and kept whichever of 430 or more local disturbances, swaps of unlike atoms among them, lowered it, and r²SCAN relaxed it to about zero stress. Such a glass can still settle further, and a deposited film can be more porous, less pure or crystalline.", "atoms_in_a_cell": {"Al": 16, "N": 52, "Ta": 44}, "in_r²SCAN_without_spin": {"density_g_cm3": 11.05, "one_cell's_rough_bulk_modulus_GPa": 220, "states_at_the_Fermi_level_per_eV_and_atom": 0.23}}, "over_the_hops": {"on_Ta_sites": {"substitution_energy_eV": {"count": 4, "mean": {"r²SCAN": 0.9, "PBEsol": 0.89, "RPBE": 0.78}, "r²SCAN's_range": [-1.44, 2.51], "r²SCAN's_standard_error": 0.87, "methods'_agreement_beyond_0.05_eV": {"on_each_member's_sign": {"agree": 4, "disagree": 0}, "on_each_pair's_order": {"agree": 6, "disagree": 0}}}, "binding_to_the_vacancy_eV": {"count": 2, "mean": {"r²SCAN": 0.5, "PBEsol": 0.51, "RPBE": 0.48}, "r²SCAN's_range": [-0.84, 1.83], "r²SCAN's_standard_error": 1.34, "methods'_agreement_beyond_0.05_eV": {"on_each_member's_sign": {"agree": 2, "disagree": 0}, "on_each_pair's_order": {"agree": 1, "disagree": 0}}}, "barrier_eV": {"count": 3, "mean": {"r²SCAN": 0.97, "PBEsol": 0.99, "RPBE": 0.94}, "r²SCAN's_range": [0.27, 1.88], "r²SCAN's_standard_error": 0.48, "methods'_agreement_beyond_0.05_eV": {"on_each_member's_sign": {"agree": 3, "disagree": 0}, "on_each_pair's_order": {"agree": 3, "disagree": 0}}}, "activation_over_the_host's_own_atom_eV": {"count": 2, "mean": {"r²SCAN": -0.75, "PBEsol": -0.89, "RPBE": -0.78}, "r²SCAN's_range": [-2.04, 0.55], "r²SCAN's_standard_error": 1.3, "methods'_agreement_beyond_0.05_eV": {"on_each_member's_sign": {"agree": 2, "disagree": 0}, "on_each_pair's_order": {"agree": 1, "disagree": 0}}}}}, "hops": [{"hop": 1, "cell": 1, "between_sites_of": "Ta", "no_binding": "The guest's places with and without the vacancy are 1.0 Å apart, so the difference between two sites might count as binding.", "doubts": ["Some of these results are doubtful; see the notes after them."], "barrier_eV": {"r²SCAN": 0.27, "PBEsol": 0.31, "RPBE": 0.33}, "end_over_start_eV": {"r²SCAN": -0.58, "PBEsol": -0.53, "RPBE": -0.52}, "substitution_energy_eV": {"r²SCAN": 1.92, "PBEsol": 1.75, "RPBE": 1.73}, "barrier_of_the_host's_own_atom_eV": {"r²SCAN": 1.95, "PBEsol": 1.96, "RPBE": 1.94}, "vacancy's_formation_energy_with_no_guest_eV": {"r²SCAN": 3.14, "PBEsol": 3.39, "RPBE": 2.72}, "log10_of_the_hop's_rate_per_s": {"100 °C": {"r²SCAN": 9.3, "PBEsol": 8.7, "RPBE": 8.5, "spread": 0.8}, "400 °C": {"r²SCAN": 11.1, "PBEsol": 10.8, "RPBE": 10.7, "spread": 0.4}}, "in_r²SCAN": {"with_no_vacancy": {"distance_from_the_site_Å": 0.2, "neighbours": {"Al": {"count": 1, "shortest_Å": 3.27, "mean_Å": 3.27}, "N": {"count": 4, "shortest_Å": 2.43, "mean_Å": 2.51}, "Ta": {"count": 11, "shortest_Å": 3.07, "mean_Å": 3.22}}, "charge_e": 1.24, "volume_Å³": 18.6, "moment_μB": 0.0}, "at_the_start": {"neighbours": {"Al": {"count": 1, "shortest_Å": 2.91, "mean_Å": 2.91}, "N": {"count": 5, "shortest_Å": 2.37, "mean_Å": 2.61}, "Ta": {"count": 12, "shortest_Å": 3.02, "mean_Å": 3.59}}, "charge_e": 1.66, "volume_Å³": 19.5, "moment_μB": 0.0}, "at_the_top": {"neighbours": {"Al": {"count": 2, "shortest_Å": 2.83, "mean_Å": 3.17}, "N": {"count": 4, "shortest_Å": 2.4, "mean_Å": 2.43}, "Ta": {"count": 10, "shortest_Å": 2.86, "mean_Å": 3.6}}, "charge_e": null, "moment_μB": 0.0, "atoms_near": "N -1.42 -0.58 1.84; N 1.61 -1.21 -1.31; N -1.13 -2.01 -0.79; N 0.00 1.03 -2.27; Al 1.70 0.37 -2.23; Ta -0.95 1.43 2.29; Ta -1.87 -2.39 1.06; Ta 0.46 -2.83 -1.77; Ta 1.32 2.91 1.29; Al -2.35 -1.52 -2.14; N 2.81 1.59 -1.42; Ta -0.28 2.93 -2.02"}, "moving_most_across_the_top": "the guest", "at_the_end": {"neighbours": {"Al": {"count": 3, "shortest_Å": 3.0, "mean_Å": 3.14}, "N": {"count": 5, "shortest_Å": 2.42, "mean_Å": 2.57}, "Ta": {"count": 10, "shortest_Å": 2.9, "mean_Å": 3.52}}, "charge_e": 1.56, "volume_Å³": 18.9, "moment_μB": 0.0}, "jump_Å": 1.98, "neighbours_left_behind": 8, "other_atoms_that_moved_over_1_Å": [], "band": [[0.0, 0.0], [0.1, 0.06], [0.4, 0.14], [0.8, 0.22], [1.1, 0.14], [1.5, -0.21], [1.8, -0.56], [2.0, -0.63]], "moved_with_spin": false, "rise_in_the_cell's_pressure_from_start_to_top_GPa": -0.06, "estimated_change_at_a_relaxed_volume_eV": {"barrier": 0.01}}, "notes_on_the_results": {"doubts": ["At the start, a host atom lies over 1 Å from its place in the hop of the host's own atom."]}}, {"hop": 2, "cell": 1, "between_sites_of": "Ta", "no_barrier": "From both sites the guest relaxed to within 1 Å of one place, so it makes no hop between them.", "no_binding": "The guest's places with and without the vacancy are 2.3 Å apart, so the difference between two sites would count as binding.", "doubts": ["At the start, the guest lies over 1 Å from its place in the hop of the host's own atom."], "substitution_energy_eV": {"r²SCAN": 0.6, "PBEsol": 0.74, "RPBE": 0.54}, "barrier_of_the_host's_own_atom_eV": {"r²SCAN": 0.77, "PBEsol": 0.67, "RPBE": 0.74}, "vacancy's_formation_energy_with_no_guest_eV": {"r²SCAN": 3.38, "PBEsol": 4.07, "RPBE": 2.87}, "in_r²SCAN": {"with_no_vacancy": {"distance_from_the_site_Å": 0.4, "neighbours": {"Al": {"count": 2, "shortest_Å": 3.02, "mean_Å": 3.03}, "N": {"count": 6, "shortest_Å": 2.31, "mean_Å": 2.57}, "Ta": {"count": 9, "shortest_Å": 2.94, "mean_Å": 3.38}}, "charge_e": 1.54, "volume_Å³": 17.6, "moment_μB": 0.0}, "at_the_start": {"neighbours": {"Al": {"count": 3, "shortest_Å": 2.92, "mean_Å": 3.36}, "N": {"count": 7, "shortest_Å": 2.36, "mean_Å": 2.57}, "Ta": {"count": 8, "shortest_Å": 3.35, "mean_Å": 3.52}}, "charge_e": 1.93, "volume_Å³": 17.7, "moment_μB": 0.0}}}, {"hop": 3, "cell": 2, "between_sites_of": "Ta", "left_the_site": "With no vacancy beside it, the guest slid 1.3 Å off the site.", "barrier_eV": {"r²SCAN": 0.77, "PBEsol": 0.78, "RPBE": 0.71}, "end_over_start_eV": {"r²SCAN": -0.62, "PBEsol": -0.74, "RPBE": -0.47}, "substitution_energy_eV": {"r²SCAN": -1.44, "PBEsol": -1.11, "RPBE": -1.26}, "binding_to_the_vacancy_eV": {"r²SCAN": -0.84, "PBEsol": -0.76, "RPBE": -0.59}, "activation_over_the_host's_own_atom_eV": {"r²SCAN": 0.55, "PBEsol": 0.13, "RPBE": 0.17}, "barrier_of_the_host's_own_atom_eV": {"r²SCAN": 1.05, "PBEsol": 1.41, "RPBE": 1.13}, "vacancy's_formation_energy_with_no_guest_eV": {"r²SCAN": 2.57, "PBEsol": 2.83, "RPBE": 1.99}, "log10_of_the_hop's_rate_per_s": {"100 °C": {"r²SCAN": 2.5, "PBEsol": 2.3, "RPBE": 3.3, "spread": 1.0}, "400 °C": {"r²SCAN": 7.4, "PBEsol": 7.3, "RPBE": 7.8, "spread": 0.5}}, "in_r²SCAN": {"with_no_vacancy": {"distance_from_the_site_Å": 1.3, "neighbours": {"Al": {"count": 3, "shortest_Å": 3.01, "mean_Å": 3.21}, "N": {"count": 6, "shortest_Å": 2.35, "mean_Å": 2.61}, "Ta": {"count": 10, "shortest_Å": 2.99, "mean_Å": 3.7}}, "charge_e": 1.81, "volume_Å³": 19.5, "moment_μB": 0.0}, "at_the_start": {"neighbours": {"Al": {"count": 1, "shortest_Å": 3.41, "mean_Å": 3.41}, "N": {"count": 6, "shortest_Å": 2.22, "mean_Å": 2.53}, "Ta": {"count": 8, "shortest_Å": 3.16, "mean_Å": 3.49}}, "charge_e": 1.87, "volume_Å³": 19.4, "moment_μB": 0.0, "atoms_near": "N 1.21 -1.43 1.19; N -0.76 1.25 1.86; N 2.09 0.92 -1.15; N -2.26 0.89 -0.87; N 0.11 2.59 -0.87; N 0.17 -0.43 -2.70; Ta -1.91 -0.20 -2.52; Ta 0.12 2.96 1.34; Ta 2.22 -0.84 -2.31; Ta 0.91 1.76 -2.73; Al 0.46 -3.08 1.38; Ta 2.96 -1.76 0.49; N -1.73 -2.29 -2.12"}, "at_the_top": {"neighbours": {"Al": {"count": 1, "shortest_Å": 3.69, "mean_Å": 3.69}, "N": {"count": 6, "shortest_Å": 2.21, "mean_Å": 2.55}, "Ta": {"count": 8, "shortest_Å": 2.92, "mean_Å": 3.56}}, "charge_e": 1.91, "volume_Å³": 19.6, "moment_μB": 0.0, "atoms_near": "N 0.23 -2.15 -0.48; N -1.88 0.99 0.99; N 0.78 2.02 1.33; N 1.32 0.61 -2.20; N 2.62 -0.47 0.45; N -0.79 2.12 -1.73; Ta -0.95 2.73 0.47; Ta 2.18 -2.41 -0.54; N -1.01 -0.62 3.14; Ta 3.06 0.51 -1.30; N -3.11 0.41 -1.67"}, "moving_most_across_the_top": "the guest", "at_the_end": {"neighbours": {"Al": {"count": 2, "shortest_Å": 3.16, "mean_Å": 3.27}, "N": {"count": 6, "shortest_Å": 2.32, "mean_Å": 2.47}, "Ta": {"count": 7, "shortest_Å": 3.23, "mean_Å": 3.43}}, "charge_e": 1.86, "volume_Å³": 18.6, "moment_μB": 0.0}, "jump_Å": 2.61, "neighbours_left_behind": 8, "other_atoms_that_moved_over_1_Å": ["Al 1.2"], "band": [[0.0, 0.0], [0.2, 0.09], [0.7, 0.46], [1.2, 0.71], [1.4, 0.8], [1.7, 0.61], [2.2, -0.15], [2.4, -0.37], [2.5, -0.44], [2.6, -0.54], [2.6, -0.66]], "moved_with_spin": false, "rise_in_the_cell's_pressure_from_start_to_top_GPa": 0.74, "estimated_change_at_a_relaxed_volume_eV": {"barrier": -0.05}}}, {"hop": 4, "cell": 3, "between_sites_of": "Ta", "barrier_eV": {"r²SCAN": 1.88, "PBEsol": 1.87, "RPBE": 1.78}, "substitution_energy_eV": {"r²SCAN": 2.51, "PBEsol": 2.19, "RPBE": 2.09}, "binding_to_the_vacancy_eV": {"r²SCAN": 1.83, "PBEsol": 1.77, "RPBE": 1.55}, "activation_over_the_host's_own_atom_eV": {"r²SCAN": -2.04, "PBEsol": -1.91, "RPBE": -1.73}, "barrier_of_the_host's_own_atom_eV": {"r²SCAN": 2.09, "PBEsol": 2.01, "RPBE": 1.96}, "vacancy's_formation_energy_with_no_guest_eV": {"r²SCAN": 1.34, "PBEsol": 1.52, "RPBE": 1.1}, "log10_of_the_hop's_rate_per_s": {"100 °C": {"r²SCAN": -12.5, "PBEsol": -12.4, "RPBE": -11.1, "spread": 1.4}, "400 °C": {"r²SCAN": -0.9, "PBEsol": -0.9, "RPBE": -0.1, "spread": 0.8}}, "in_r²SCAN": {"with_no_vacancy": {"distance_from_the_site_Å": 0.3, "neighbours": {"Al": {"count": 1, "shortest_Å": 3.35, "mean_Å": 3.35}, "N": {"count": 4, "shortest_Å": 2.27, "mean_Å": 2.35}, "Ta": {"count": 11, "shortest_Å": 2.97, "mean_Å": 3.36}}, "charge_e": 1.34, "volume_Å³": 18.1, "moment_μB": 0.0}, "at_the_start": {"neighbours": {"Al": {"count": 1, "shortest_Å": 3.49, "mean_Å": 3.49}, "N": {"count": 5, "shortest_Å": 2.36, "mean_Å": 2.59}, "Ta": {"count": 10, "shortest_Å": 2.85, "mean_Å": 3.41}}, "charge_e": null, "moment_μB": 0.0}, "at_the_top": {"neighbours": {"Al": {"count": 2, "shortest_Å": 3.4, "mean_Å": 3.41}, "N": {"count": 3, "shortest_Å": 2.29, "mean_Å": 2.47}, "Ta": {"count": 12, "shortest_Å": 2.92, "mean_Å": 3.54}}, "charge_e": null, "moment_μB": 0.0, "atoms_near": "N -0.92 0.51 2.04; N 1.20 -1.27 -1.68; N 2.27 1.00 1.07; Ta 2.83 -0.49 -0.53; Ta -2.77 0.31 1.21; Ta 0.96 0.43 2.93; Ta 1.11 0.39 -2.91; Ta -2.19 0.18 -2.26; Al -0.17 2.62 -2.16; Al -2.26 2.53 -0.35; N -0.31 -3.25 -1.00; Ta -0.35 -2.14 -2.68; Ta 1.69 -3.04 -0.37"}, "moving_most_across_the_top": "the guest", "jump_Å": 2.18, "neighbours_left_behind": 6, "other_atoms_that_moved_over_1_Å": [], "band": [[0.0, 0.0], [0.4, 0.65], [1.4, 1.91], [2.2, 1.65], [2.4, 1.77], [2.4, 1.41], [2.3, 0.86], [2.2, 0.77], [2.2, 1.5], [2.2, 1.63], [2.2, 1.72]], "band's_warnings": ["neb_end_point"], "moved_with_spin": false, "rise_in_the_cell's_pressure_from_start_to_top_GPa": 0.08, "estimated_change_at_a_relaxed_volume_eV": {"barrier": 0.0}}}], "run_times": ["r²SCAN relaxations and elastic bands in our DFT code, for a hop into a vacancy, 4 runs (111 atoms): 35 to 70 s each on one H200.", "searches for lower electronic states, and single points in r²SCAN, PBEsol and RPBE, in our DFT code, 7 runs (111 to 112 atoms): 40 to 117 s each on one H200.", "a search for paths on the learned potential PET-MAD-S 1.6, 4 runs (111 atoms): 64 to 979 s each on 4 vCPUs (AMD EPYC).", "r²SCAN relaxations and elastic bands in our DFT code, for a hop into a vacancy, 4 runs (111 atoms): 20 to 83 s each on one H100.", "searches for lower electronic states, and single points in r²SCAN, PBEsol and RPBE, in our DFT code, 8 runs (111 to 112 atoms): 40 to 139 s each on one H100.", "r²SCAN relaxations in our DFT code, of a guest on the host's site, 4 runs (112 atoms): 234 to 473 s each on 8 vCPUs (AMD EPYC 9755, Intel Xeon 6975P-C).", "r²SCAN relaxation of an element's crystal in our DFT code, 2 runs (1 to 4 atoms): 11 to 338 s each on 8 vCPUs (AMD EPYC).", "PBEsol relaxation of an element's crystal in our DFT code, 2 runs (1 to 4 atoms): 8 to 19 s each on 8 vCPUs (AMD EPYC).", "RPBE relaxation of an element's crystal in our DFT code, 2 runs (1 to 4 atoms): 9 to 20 s each on 8 vCPUs (AMD EPYC)."]}